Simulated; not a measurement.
{"material": "amorphous Al₇₈Si₂₂ oxynitride with 7% N", "family": "silicate glasses and oxynitrides", "design": {"base": "Al", "second": "Si", "second_percent": 22, "third": null, "third_percent": 0, "fourth": null, "fourth_percent": 0, "nitrogen": 7}, "nominal_atomic_percent": {"Al": 30.52, "N": 4.26, "O": 56.61, "Si": 8.61}, "method": "One cell of this glass, which learned potentials quenched from the melt and DFT then relaxed. One cell's values scatter about the glass's. Springs kept the hot anions from pairing. So fast a quench leaves more disorder than a real glass has, and the composition may really crystallise or unmix. VASP then calculated the cells in r²SCAN+rVV10 at one k-point, without spin. A cell counts as relaxed if no force is over 0.15 eV/Å. A learned potential proposes how the ions follow a strain or a field, and directions in which it slides are pinned. That can leave one cell's modulus a fifth too high. The moduli are Voigt's averages, an upper bound. Neighbours are counted within 1.32 times the cation's usual distance to its three nearest anions, and their means are over the cations. The mean bond length averages each kind of bond's median. The formation energy is from the elements' crystals and molecules, whose runs had their own cutoff and k-meshes, with no correction. The electrons' responses are plain r²SCAN's. The spectrum is of independent electrons on a finer mesh, with the empty bands raised by HSE06's shift. Tauc's line is fitted where α is 30,000 to 200,000 per cm, and no gap is given where it ends well below the cells' lowest transitions. The index is at 633 nm, from ε∞ in a finite field, with that spectrum's dispersion.", "check_against_measurements": {"summary": "Against measurements on dense films and bulk glasses of oxides and oxynitrides, this method's mean error, and its root-mean-square error in a change, were: density 1% low and 5% (45 cases); Young's modulus 18% low and 21% (29 cases); index 1% high and 3% (34 cases); dielectric constant κ 3% low and 37% (76 cases); Tauc gap 13% low and 23% (31 cases, and 1 with no value). Over amorphous materials of all sorts, they were 1% high and 2% for 50 bond lengths, and 1% high and 13% for 53 coordination numbers. No formation energy or thermal conductivity was compared.", "properties": {"density": {"bar": "met", "least_change_taken_as_resolved": "12%"}, "Young's modulus": {"bar": "missed, with an error in a change of 21% (23% among films), against a bar of 11% and 64% for predicting no change", "least_change_taken_as_resolved": "26%"}, "refractive index": {"bar": "missed, with an error in a change of 4.1% among films, against a bar of 3.5% and 19% for predicting no change", "least_change_taken_as_resolved": "7%"}, "dielectric constant κ": {"bar": "missed, with an error in a change of 37% (45% among films), against a bar of 15% and 90% for predicting no change", "least_change_taken_as_resolved": "45%"}, "Tauc gap": {"bar": "missed, with an error in a change of 23%, against a bar of 9% and 39% for predicting no change", "least_change_taken_as_resolved": "26%"}, "mean bond length": {"bar": "missed, with an error in a change of 2.7% among films, against a bar of 2% and 22% for predicting no change", "least_change_taken_as_resolved": "4%"}, "mean coordination number": {"bar": "missed, with an error in a change of 13% (15% among films), against a bar of 10% and 69% for predicting no change", "least_change_taken_as_resolved": "17%"}}}, "atoms_in_the_cell": {"Al": 30, "N": 4, "O": 55, "Si": 8}, "density_g_per_cm3": 3.09, "youngs_modulus_gpa": 154.899, "mean_coordination": 4.447, "mean_bond_length_angstrom": 1.778, "formation_energy_ev_per_atom": -3.002, "bulk_modulus_gpa": 112.557, "shear_modulus_gpa": 60.953, "failures": [], "structure_from_the_learned_potential": {"cubic_cell_side_angstrom": 10.222, "positions_angstrom": {"Al": [[2.424, 7.375, 1.428], [9.984, 3.394, 3.753], [3.663, 7.213, 5.717], [4.296, 2.048, 0.444], [2.3, 4.466, 5.112], [0.73, 7.034, 6.308], [7.398, 7.548, 1.005], [4.806, 3.616, 4.514], [9.266, 1.381, 9.401], [6.749, 2.909, 7.911], [10.017, 1.127, 1.946], [0.085, 5.887, 2.636], [9.792, 8.682, 0.798], [5.797, 0.587, 4.597], [6.141, 9.841, 7.462], [0.453, 9.81, 8.155], [3.577, 5.153, 0.441], [0.784, 9.429, 4.24], [5.526, 5.771, 8.204], [0.705, 1.971, 6.32], [2.495, 2.978, 2.258], [6.924, 10.196, 1.365], [8.664, 8.253, 8.495], [8.061, 9.722, 3.76], [7.321, 4.809, 2.699], [3.581, 3.464, 7.531], [4.672, 8.309, 9.982], [6.235, 7.72, 5.724], [5.09, 6.316, 3.005], [7.817, 2.486, 5.069]], "N": [[8.325, 1.251, 1.243], [9.373, 9.728, 9.458], [9.445, 5.967, 6.159], [3.333, 8.849, 0.868]], "O": [[0.104, 7.836, 4.711], [6.255, 8.791, 0.424], [4.955, 6.895, 6.923], [2.844, 8.765, 5.833], [4.682, 9.545, 8.599], [8.223, 3.545, 3.635], [2.985, 4.587, 8.808], [1.675, 6.681, 7.725], [1.886, 3.274, 6.526], [2.175, 9.34, 3.185], [3.061, 1.317, 1.574], [7.01, 3.882, 1.231], [5.964, 2.385, 4.829], [0.66, 7.369, 1.806], [7.681, 0.726, 4.995], [10.202, 1.293, 7.766], [3.623, 6.199, 2.032], [4.018, 0.655, 4.315], [5.311, 3.914, 8.178], [1.856, 4.167, 1.091], [1.43, 0.521, 5.402], [6.423, 1.275, 7.61], [6.563, 6.426, 1.999], [2.259, 6.406, 10.193], [0.373, 4.79, 9.221], [3.161, 3.514, 3.784], [10.062, 8.4, 7.301], [7.691, 3.65, 6.556], [6.418, 10.1, 3.039], [4.854, 6.486, 9.714], [7.297, 5.657, 8.095], [7.166, 8.433, 7.626], [2.098, 9.873, 8.605], [3.649, 1.858, 9.037], [8.325, 8.818, 1.913], [5.624, 9.445, 5.833], [9.646, 4.664, 1.524], [0.834, 4.784, 3.864], [2.258, 6.228, 5.379], [0.803, 2.341, 2.758], [0.164, 2.386, 0.158], [5.936, 1.444, 0.596], [0.849, 10.081, 1.189], [3.548, 0.968, 6.798], [4.027, 4.258, 5.964], [8.725, 6.157, 3.374], [5.7, 4.756, 3.555], [8.731, 7.336, 10.079], [4.165, 3.608, 1.114], [7.797, 8.252, 4.745], [4.899, 7.31, 4.418], [9.72, 0.069, 3.435], [7.145, 6.119, 5.496], [7.876, 2.625, 9.297], [9.712, 2.555, 5.265]], "Si": [[0.38, 3.971, 0.414], [8.756, 6.904, 4.85], [7.313, 2.463, 0.656], [3.081, 0.102, 5.464], [7.988, 5.301, 6.682], [2.452, 9.98, 1.712], [3.449, 0.396, 8.313], [1.717, 5.642, 8.871]]}}, "structure_relaxed_by_dft": {"cubic_cell_side_angstrom": 10.192, "positions_angstrom": {"Al": [[2.418, 7.363, 1.444], [9.952, 3.384, 3.735], [3.651, 7.184, 5.726], [4.286, 2.053, 0.435], [2.289, 4.447, 5.104], [0.736, 7.013, 6.281], [7.376, 7.517, 0.993], [4.79, 3.603, 4.51], [9.234, 1.368, 9.377], [6.736, 2.902, 7.896], [10.0, 1.127, 1.93], [0.079, 5.872, 2.626], [9.767, 8.647, 0.789], [5.78, 0.581, 4.581], [6.125, 9.811, 7.442], [0.436, 9.78, 8.111], [3.57, 5.148, 0.447], [0.771, 9.398, 4.23], [5.512, 5.745, 8.199], [0.698, 1.967, 6.303], [2.5, 2.984, 2.243], [6.905, 10.164, 1.351], [8.636, 8.214, 8.463], [8.041, 9.685, 3.737], [7.294, 4.799, 2.693], [3.567, 3.448, 7.522], [4.66, 8.282, 9.949], [6.223, 7.701, 5.731], [5.072, 6.302, 3.011], [7.797, 2.47, 5.056]], "N": [[8.307, 1.248, 1.226], [9.339, 9.687, 9.426], [9.432, 5.929, 6.14], [3.335, 8.829, 0.872]], "O": [[0.104, 7.798, 4.683], [6.25, 8.766, 0.395], [4.939, 6.873, 6.929], [2.826, 8.733, 5.817], [4.667, 9.516, 8.567], [8.19, 3.524, 3.617], [2.98, 4.585, 8.786], [1.685, 6.703, 7.708], [1.877, 3.264, 6.515], [2.166, 9.314, 3.181], [3.055, 1.325, 1.565], [6.98, 3.883, 1.222], [5.948, 2.372, 4.815], [0.651, 7.352, 1.799], [7.662, 0.709, 4.985], [10.157, 1.29, 7.739], [3.6, 6.179, 2.05], [4.004, 0.663, 4.283], [5.298, 3.899, 8.172], [1.849, 4.169, 1.082], [1.418, 0.518, 5.388], [6.418, 1.267, 7.601], [6.533, 6.416, 2.0], [2.254, 6.405, 10.173], [0.368, 4.794, 9.18], [3.151, 3.501, 3.781], [10.022, 8.372, 7.257], [7.671, 3.628, 6.539], [6.395, 10.071, 3.023], [4.842, 6.461, 9.705], [7.284, 5.634, 8.09], [7.144, 8.395, 7.575], [2.079, 9.842, 8.566], [3.631, 1.863, 8.999], [8.297, 8.788, 1.903], [5.591, 9.422, 5.818], [9.608, 4.65, 1.514], [0.832, 4.773, 3.847], [2.251, 6.201, 5.373], [0.808, 2.341, 2.74], [0.174, 2.377, 0.145], [5.919, 1.44, 0.587], [0.852, 10.049, 1.175], [3.543, 0.965, 6.765], [4.021, 4.243, 5.961], [8.683, 6.121, 3.362], [5.683, 4.745, 3.556], [8.709, 7.299, 10.043], [4.15, 3.607, 1.12], [7.769, 8.221, 4.73], [4.886, 7.287, 4.428], [9.693, 0.071, 3.414], [7.128, 6.099, 5.499], [7.865, 2.631, 9.268], [9.68, 2.541, 5.241]], "Si": [[0.374, 3.964, 0.399], [8.722, 6.867, 4.842], [7.294, 2.462, 0.654], [3.072, 0.097, 5.432], [7.978, 5.275, 6.676], [2.454, 9.958, 1.708], [3.433, 0.393, 8.28], [1.717, 5.649, 8.844]]}}, "run_times": ["melt and quench on the learned potential PET-MAD-S 1.6 (with VASP's single points, to correct its pressure), 6 runs (97 to 102 atoms): 3,824 to 9,994 s each on 4 vCPUs (AMD EPYC, Intel Xeon).", "r²SCAN+rVV10 relaxation in VASP, 6 runs (97 to 102 atoms): 157 to 590 s each on 16 vCPUs (AMD EPYC, Intel Xeon).", "r²SCAN response to a field in VASP, 4 runs (97 to 102 atoms): 595 to 889 s each on 16 vCPUs (AMD EPYC, Intel Xeon).", "r²SCAN+rVV10 force constants in VASP, 4 runs (97 to 102 atoms): 311 to 530 s each on 16 vCPUs (AMD EPYC, Intel Xeon).", "r²SCAN+rVV10 elastic constants in VASP, 6 runs (97 to 102 atoms): 584 to 1,035 s each on 16 vCPUs (AMD EPYC).", "HSE06 levels in VASP, 4 runs (97 to 102 atoms): 117 to 137 s each on 16 vCPUs (AMD EPYC, Intel Xeon).", "r²SCAN optical spectrum in VASP, 4 runs (97 to 102 atoms): 285 to 444 s each on 16 vCPUs (AMD EPYC, Intel Xeon)."]}